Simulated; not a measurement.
{"material": "amorphous Al₀.₉Ba₀.₁O₁.₄₅ on monolayer MoSe₂", "family": "amorphous insulators on monolayer channels", "design": {"channel": "MoSe2", "host": "Al", "guest": "Ba", "share": 0.1, "nitrogen": 0}, "what": "one cell of amorphous Al₀.₉Ba₀.₁O₁.₄₅", "formula": "Al44Ba5O71", "method": "Quenched from the melt with the learned potential PET-MAD, which also gave the vibrations, and relaxed with its cell in r²SCAN (our DFT code). The gap with vibrations is from one snapshot, so its difference from the gap at rest is noisy. A gap is at Γ. It passes over one filled level for every 20 anions, and up to as many empty ones that are spread over fewer than ten atoms. Our DFT code is version 0.2.0, and VASP is version 6.6.1, in our patched build r10. PET-MAD gives forces in two ways, as the gradient of its energy and by a quicker direct prediction, which needn't agree with it. This cell was quenched with the gradient, and the glasses in the method's own check against measurements with the direct forces. The optical permittivity is from r²SCAN in VASP.", "check_against_measurements": {"summary": "This method failed its check, against 20 barriers for holes by photoemission on MoS₂ and WS₂ of one or more layers. A change of insulator was 1.31 eV off (root mean square), where 0.5 was allowed and predicting no change gives 1.28. The values were 1.0 eV off, and the worst, one each of TiO₂ and ZnO, 2.5 eV. Three changes of channel on silica were 0.95 eV off, against 0.57. Six conduction edges by internal photoemission were from 0.4 eV too low to 1.4 eV too high. These figures are from before hydrogen was tethered to the anions in the melt. The channel's gap, which the barrier for electrons subtracts, is unchecked, as are the density, the permittivity and the bonds.", "properties": {}}, "caveats": ["By our own rule, a cell is partly crystallised if its cations' strongest Bragg peak is over half a perfect crystal's. Glassy ones have 0.15 to 0.4 of it, and some lie between.", "The hybrid's gaps of these glasses can miss those of real films by about 2 eV either way. Silica's is 9.9 eV against a measured 8.9 (Afanas'ev and Stesmans, 2000)."], "quench_ps": 13.8, "partly_crystallised": false, "density_g_cm3": 3.184, "optical_permittivity_zz": 2.643, "gap_ev": {"r2scan": 4.388, "hse06": 5.46, "dielectric_dependent_pbe0": 7.467, "dielectric_dependent_pbe0_with_vibrations": 7.253}, "cations": {"Al": {"anions_around": 4.25, "median_bond_angstrom": 1.785}, "Ba": {"anions_around": 6.6, "median_bond_angstrom": 2.808}}, "largest_force_left_ev_angstrom": 0.041, "structure_from_learned_potential": {"lattice_angstrom": [[11.633, 0.0, 0.0], [0.0, 11.633, 0.0], [0.0, 0.0, 11.633]], "sites_fractional": [["Al", 0.8273, 0.2925, 0.5447], ["O", 0.5573, 0.9541, 0.2232], ["Al", 0.8999, 0.4963, 0.706], ["O", 0.8082, 0.4027, 0.8318], ["O", 0.2935, 0.3122, 0.2284], ["O", 0.1545, 0.9211, 0.6409], ["O", 0.015, 0.6024, 0.6565], ["Al", 0.5921, 0.9739, 0.0693], ["O", 0.1225, 0.14, 0.3293], ["Al", 0.218, 0.851, 0.5203], ["O", 0.3608, 0.0796, 0.268], ["Ba", 0.236, 0.296, 0.4685], ["O", 0.5468, 0.6707, 0.6086], ["O", 0.7855, 0.6094, 0.6865], ["Al", 0.4451, 0.3559, 0.2572], ["O", 0.7465, 0.5895, 0.2459], ["O", 0.3566, 0.756, 0.7453], ["O", 0.1956, 0.4559, 0.8424], ["O", 0.8729, 0.1505, 0.8748], ["O", 0.322, 0.0283, 0.8083], ["O", 0.4754, 0.2632, 0.1337], ["O", 0.7759, 0.7392, 0.9526], ["O", 0.5815, 0.6459, 0.8503], ["O", 0.2756, 0.3273, 0.6989], ["O", 0.5482, 0.8491, 0.005], ["Al", 0.4476, 0.7805, 0.6335], ["Al", 0.0599, 0.5895, 0.1758], ["O", 0.0732, 0.4789, 0.4445], ["Al", 0.9731, 0.1424, 0.3623], ["Al", 0.8454, 0.7096, 0.2268], ["Al", 0.8234, 0.0864, 0.7135], ["Ba", 0.0756, 0.297, 0.1203], ["Al", 0.304, 0.7547, 0.8807], ["O", 0.6871, 0.2771, 0.5029], ["Ba", 0.6346, 0.5, 0.4638], ["O", 0.1335, 0.1583, 0.7426], ["Al", 0.548, 0.2274, 0.4992], ["Al", 0.2934, 0.4817, 0.7258], ["O", 0.7582, 0.0129, 0.5947], ["O", 0.5205, 0.483, 0.2557], ["O", 0.7318, 0.024, 0.0461], ["Al", 0.4937, 0.5422, 0.9231], ["Al", 0.9075, 0.2937, 0.8083], ["O", 0.1653, 0.6844, 0.8763], ["Al", 0.1358, 0.3178, 0.7802], ["O", 0.6386, 0.1717, 0.2786], ["O", 0.8006, 0.3798, 0.3253], ["O", 0.0725, 0.0148, 0.9559], ["Al", 0.8678, 0.6281, 0.9803], ["O", 0.9676, 0.4789, 0.2397], ["Al", 0.8509, 0.7483, 0.6807], ["O", 0.1375, 0.724, 0.4916], ["O", 0.7011, 0.8675, 0.4211], ["O", 0.8572, 0.4436, 0.548], ["Al", 0.6467, 0.6681, 0.7192], ["Al", 0.7277, 0.3887, 0.9691], ["Al", 0.2087, 0.0224, 0.2935], ["Al", 0.7346, 0.1091, 0.9264], ["Al", 0.3869, 0.0994, 0.9173], ["Al", 0.2009, 0.9807, 0.0222], ["O", 0.5166, 0.0775, 0.4555], ["O", 0.5595, 0.6245, 0.0609], ["Al", 0.9393, 0.4203, 0.4035], ["Al", 0.3451, 0.1864, 0.1574], ["Al", 0.1177, 0.5803, 0.5443], ["O", 0.3037, 0.0753, 0.5651], ["O", 0.5493, 0.7192, 0.2859], ["O", 0.1691, 0.9571, 0.1662], ["O", 0.0439, 0.2646, 0.898], ["O", 0.4255, 0.2432, 0.8824], ["O", 0.9483, 0.5779, 0.864], ["O", 0.7137, 0.8074, 0.715], ["O", 0.9499, 0.2656, 0.45], ["O", 0.511, 0.0856, 0.0027], ["O", 0.3523, 0.6149, 0.9555], ["O", 0.4932, 0.249, 0.6355], ["O", 0.1385, 0.5142, 0.0736], ["O", 0.2498, 0.5449, 0.6026], ["Ba", 0.3629, 0.7676, 0.1695], ["Al", 0.208, 0.5557, 0.9518], ["O", 0.6989, 0.0397, 0.7965], ["Al", 0.4241, 0.3099, 0.7476], ["Al", 0.6305, 0.7305, 0.9741], ["Al", 0.5343, 0.264, 0.9916], ["O", 0.9204, 0.0131, 0.4067], ["O", 0.3685, 0.8511, 0.5192], ["Al", 0.8209, 0.9312, 0.4783], ["Al", 0.0441, 0.6642, 0.7938], ["O", 0.673, 0.2422, 0.9378], ["O", 0.5162, 0.9242, 0.65], ["O", 0.8995, 0.1739, 0.2333], ["O", 0.9077, 0.8386, 0.5703], ["O", 0.1791, 0.9001, 0.3811], ["O", 0.2823, 0.1184, 0.0348], ["O", 0.0065, 0.3787, 0.7195], ["O", 0.9706, 0.7923, 0.769], ["O", 0.7648, 0.3294, 0.1182], ["Al", 0.092, 0.7684, 0.3496], ["Al", 0.6582, 0.9437, 0.6874], ["O", 0.7514, 0.818, 0.1906], ["O", 0.7987, 0.5096, 0.039], ["Al", 0.2312, 0.0531, 0.6946], ["O", 0.4625, 0.3079, 0.4002], ["Al", 0.641, 0.8388, 0.2904], ["O", 0.8483, 0.2273, 0.6767], ["Al", 0.0086, 0.8999, 0.6694], ["Al", 0.7638, 0.2448, 0.2454], ["Al", 0.8164, 0.4602, 0.1883], ["Al", 0.5944, 0.6013, 0.2037], ["O", 0.4333, 0.464, 0.7849], ["O", 0.1559, 0.6813, 0.2463], ["O", 0.9587, 0.0221, 0.733], ["O", 0.5696, 0.4174, 0.9706], ["O", 0.9441, 0.6715, 0.1106], ["Al", 0.5243, 0.08, 0.3028], ["Ba", 0.919, 0.9572, 0.1359], ["O", 0.2861, 0.8635, 0.9811], ["Al", 0.4285, 0.9963, 0.5471], ["Al", 0.0277, 0.108, 0.8505], ["O", 0.9466, 0.7637, 0.3223]]}, "structure_after_r2scan": {"lattice_angstrom": [[11.473, -0.142, 0.004], [-0.142, 11.86, -0.18], [0.004, -0.18, 11.54]], "sites_fractional": [["Al", 0.8305, 0.2907, 0.5465], ["O", 0.5565, 0.9508, 0.2213], ["Al", 0.903, 0.4973, 0.7074], ["O", 0.807, 0.401, 0.8295], ["O", 0.2911, 0.3074, 0.2356], ["O", 0.1538, 0.9234, 0.6424], ["O", 0.0215, 0.6002, 0.6556], ["Al", 0.5883, 0.9732, 0.0657], ["O", 0.1223, 0.1359, 0.3296], ["Al", 0.219, 0.8538, 0.5214], ["O", 0.3614, 0.0783, 0.2683], ["Ba", 0.2305, 0.2958, 0.4682], ["O", 0.545, 0.6719, 0.6059], ["O", 0.7851, 0.611, 0.6824], ["Al", 0.4441, 0.3552, 0.2627], ["O", 0.7435, 0.5877, 0.249], ["O", 0.3533, 0.7593, 0.7397], ["O", 0.1997, 0.4576, 0.8404], ["O", 0.8711, 0.1566, 0.8752], ["O", 0.3222, 0.0308, 0.8041], ["O", 0.4731, 0.2654, 0.1351], ["O", 0.7803, 0.7361, 0.9541], ["O", 0.5837, 0.6443, 0.8504], ["O", 0.2777, 0.3279, 0.6962], ["O", 0.5491, 0.8456, 0.0017], ["Al", 0.4474, 0.7813, 0.6278], ["Al", 0.0599, 0.5893, 0.1754], ["O", 0.0767, 0.4785, 0.4425], ["Al", 0.9708, 0.1421, 0.359], ["Al", 0.8432, 0.7074, 0.2295], ["Al", 0.8243, 0.0872, 0.7174], ["Ba", 0.0764, 0.3004, 0.121], ["Al", 0.3066, 0.7569, 0.8786], ["O", 0.689, 0.2748, 0.5034], ["Ba", 0.6366, 0.4938, 0.4664], ["O", 0.1349, 0.1607, 0.7416], ["Al", 0.5474, 0.226, 0.5022], ["Al", 0.2992, 0.4802, 0.7232], ["O", 0.7608, 0.0097, 0.5973], ["O", 0.5173, 0.4829, 0.259], ["O", 0.7301, 0.0273, 0.0463], ["Al", 0.4964, 0.5429, 0.9246], ["Al", 0.9086, 0.2958, 0.807], ["O", 0.1654, 0.6848, 0.8785], ["Al", 0.138, 0.3198, 0.779], ["O", 0.6375, 0.171, 0.2721], ["O", 0.8001, 0.3808, 0.3248], ["O", 0.0699, 0.0227, 0.959], ["Al", 0.8679, 0.6259, 0.9809], ["O", 0.9678, 0.4803, 0.238], ["Al", 0.8496, 0.7489, 0.6772], ["O", 0.1428, 0.7232, 0.4932], ["O", 0.6971, 0.8687, 0.4206], ["O", 0.8596, 0.4399, 0.5516], ["Al", 0.6449, 0.6694, 0.7178], ["Al", 0.7277, 0.3884, 0.9674], ["Al", 0.2067, 0.019, 0.2966], ["Al", 0.7304, 0.1134, 0.9298], ["Al", 0.3855, 0.1007, 0.9176], ["Al", 0.1982, 0.9811, 0.0228], ["O", 0.5192, 0.0778, 0.4549], ["O", 0.5606, 0.6239, 0.0617], ["Al", 0.9397, 0.4198, 0.4041], ["Al", 0.3437, 0.1839, 0.1619], ["Al", 0.1261, 0.5808, 0.5427], ["O", 0.3044, 0.0698, 0.5601], ["O", 0.5424, 0.7205, 0.2838], ["O", 0.1662, 0.9537, 0.1664], ["O", 0.0464, 0.2692, 0.8981], ["O", 0.42, 0.2443, 0.8864], ["O", 0.9469, 0.5789, 0.8598], ["O", 0.7135, 0.8074, 0.7167], ["O", 0.9516, 0.2672, 0.4465], ["O", 0.5086, 0.0815, 0.0021], ["O", 0.355, 0.62, 0.9512], ["O", 0.4957, 0.2429, 0.6415], ["O", 0.1407, 0.5158, 0.0721], ["O", 0.258, 0.5408, 0.5995], ["Ba", 0.3574, 0.7722, 0.1691], ["Al", 0.2088, 0.5595, 0.9497], ["O", 0.6972, 0.0398, 0.799], ["Al", 0.4248, 0.3087, 0.7511], ["Al", 0.6329, 0.7296, 0.9773], ["Al", 0.531, 0.2717, 0.9935], ["O", 0.9159, 0.0149, 0.4018], ["O", 0.3707, 0.8508, 0.5135], ["Al", 0.8213, 0.9304, 0.4776], ["Al", 0.0443, 0.6675, 0.7925], ["O", 0.6683, 0.2435, 0.9367], ["O", 0.5173, 0.9233, 0.6485], ["O", 0.8996, 0.1756, 0.2295], ["O", 0.907, 0.8402, 0.5698], ["O", 0.1757, 0.8994, 0.3832], ["O", 0.2802, 0.1174, 0.0368], ["O", 0.0087, 0.3799, 0.72], ["O", 0.9715, 0.7916, 0.7678], ["O", 0.7663, 0.33, 0.1158], ["Al", 0.0901, 0.7664, 0.3537], ["Al", 0.6602, 0.9409, 0.6895], ["O", 0.75, 0.8114, 0.1896], ["O", 0.7989, 0.5089, 0.0392], ["Al", 0.2312, 0.0564, 0.6915], ["O", 0.4654, 0.3091, 0.4055], ["Al", 0.6374, 0.838, 0.2881], ["O", 0.8536, 0.2229, 0.6745], ["Al", 0.0076, 0.9011, 0.6737], ["Al", 0.764, 0.246, 0.241], ["Al", 0.8149, 0.4609, 0.189], ["Al", 0.5893, 0.6011, 0.2068], ["O", 0.4384, 0.461, 0.7861], ["O", 0.1556, 0.6827, 0.2481], ["O", 0.9579, 0.0211, 0.739], ["O", 0.5691, 0.4194, 0.9718], ["O", 0.945, 0.67, 0.1129], ["Al", 0.5259, 0.0766, 0.3015], ["Ba", 0.9159, 0.9545, 0.1328], ["O", 0.284, 0.8675, 0.9778], ["Al", 0.4322, 0.9951, 0.5465], ["Al", 0.0286, 0.1134, 0.8531], ["O", 0.9422, 0.7588, 0.3317]]}, "run_times": ["r²SCAN and HSE06 on the channel in our DFT code, 2 runs (3 to 12 atoms): 10 to 58 s each on 16 vCPUs (AMD EPYC).", "melt and quench of the film with PET-MAD, 16 runs (154 atoms): 941 to 3,355 s each on 4 vCPUs (AMD EPYC, Intel Xeon).", "relaxation of the sheet on the film with PET-MAD and D3, 16 runs (190 atoms): 416 to 954 s each on 4 vCPUs (AMD EPYC, Intel Xeon).", "r²SCAN+rVV10 relaxation of the stack in our DFT code, 16 runs (190 atoms): 68 to 245 s each on 16 vCPUs (AMD EPYC, Intel Xeon).", "melt, quench and vibrations of the glass with PET-MAD, on its energy's gradient, 6 runs (120 atoms): 2,258 to 3,999 s each on 4 vCPUs (AMD EPYC, Intel Xeon).", "r²SCAN relaxation of the glass in our DFT code, 6 runs (120 atoms): 71 to 182 s each on 16 vCPUs (AMD EPYC, Intel Xeon).", "levels of the glass in our DFT code, once with HSE06 and twice with dielectric-dependent PBE0, 6 runs (120 atoms): 143 to 210 s each on 16 vCPUs (AMD EPYC)."]}